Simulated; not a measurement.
{"formula": "Pd2IrO6", "space_group": "Pnnm", "property": "electric field gradients and quadrupole couplings", "method": {"name": "r²SCAN", "program": "dft", "known_error": "These runs use the DFT code's usual PAW data, as the ground state did."}, "notes": ["The gradients are for atoms at rest. Vzz is the tensor's principal value of largest size. A coupling is the size of eQVzz/h, for the isotope's tabulated quadrupole moment Q (Stone, IAEA, INDC(NDS)-0833, 2021). A site's number counts its element's sites in the structure's order.", "Spin–orbit coupling is left out, which can move the gradients at and beside Ir. In our tests it moved some heavy elements' by next to nothing, and Bi's in Bi₂Se₃ by over half.", "The gradients are those of the magnetic state, whose order, uneven filling of the orbitals or slight distortion can give a site a gradient or an asymmetry that the structure's symmetry forbids. Where it makes a site's atoms differ, the largest is given. An NQR line leaves out the hyperfine field of that order, which would split it.", "The gradient at Ir depends on how its open d shell is filled, which spin–orbit coupling, left out here, can change. In our tests on four salts of Fe with nearly degenerate d orbitals, the splittings were mostly 1.6 to 3 times too large.", "The remaining notes are on the crystal's structure and ground state.", "Without a U, r²SCAN can turn an insulating oxide or halide with moments into a metal.", "The magnetic orders were compared without spin–orbit coupling, which is strong on Ir, and can change which is lowest.", "r²SCAN can give a metal moments that are too large, or that the real one lacks, and can choose the wrong order."], "caution": "Some of these results are doubtful; see the notes after them.", "structure": {"cell": {"a": 4.442, "b": 4.605, "c": 9.341}, "sites": [["Pd", "4e", 0, 0, 0.3335], ["Ir", "2a", 0, 0, 0], ["O", "4g", 0.2623, 0.3347, 0], ["O", "8h", 0.2307, 0.8483, 0.1649]], "relaxed_in": "r²SCAN", "starting_structure": "a calculated one from the Alexandria database"}, "values": {"sites": {"Pd": {"Vzz_1e21_V_per_m2": null}, "Ir": {"Vzz_1e21_V_per_m2": -20.0, "asymmetry": 0.53, "Vzz_axis": "along c", "isotope": "191Ir", "quadrupole_coupling_size_MHz": 394, "highest_NQR_line_MHz": 206}, "O1": {"Vzz_1e21_V_per_m2": -12.8, "asymmetry": 0.07, "isotope": "17O", "quadrupole_coupling_size_MHz": 7.9, "highest_NQR_line_MHz": 2.37}, "O2": {"Vzz_1e21_V_per_m2": -14.2, "asymmetry": 0.3, "isotope": "17O", "quadrupole_coupling_size_MHz": 8.78, "highest_NQR_line_MHz": 2.59}}}, "ground_state": {"method": "r²SCAN", "program": "dft", "energy_above_hull_meV_per_atom": 0, "magnetic_order": "ferromagnetic", "kind_of_order_is_decided_in_this_method": false}, "notes_on_the_results": {"notes": ["In 10²¹ V/m², Vzz comes out as −5.48 (asymmetry 0.01) at Pd. That isn't given as a value, since it's what is left of large parts that cancel, on which our codes have disagreed.", "By Löwdin's projections in the DFT code, Ir's d orbitals hold 6.85 electrons, and dxy + dx²−y² − (dxz + dyz)/2 − dz² is −0.13, with z along the axis of Vzz. These counts move charge from anions to cations, so they compare only between sites with like neighbours, and to about 0.03 electron. A positive imbalance makes Vzz more positive, but uneven p orbitals, which aren't counted, often outweigh it.", "The gradient at Ir is less sure than the known error says.", "At O1 and O2, a coarser mesh of k-points may change the gradient by up to a quarter, or by 0.04 × 10²¹ V/m² where it is small.", "The remaining notes are on the crystal's structure and ground state.", "The crystal's relaxation began in space group P4_2/mnm with 18 atoms in the primitive cell, and didn't keep that symmetry.", "The magnetic order is undecided, since the lowest states are too close to rank with confidence."]}, "run_times": {"this_property": ["r²SCAN single point with electric field gradients (36 atoms, 256 k-points, spin-polarised): 4.1 min on 16 vCPUs (Intel Xeon).", "r²SCAN single point with electric field gradients on a coarser k-mesh as a check (36 atoms, 160 k-points, spin-polarised): 1.8 min on 16 vCPUs (Intel Xeon).", "r²SCAN single point (36 atoms, 256 k-points, spin-polarised): 4.1 min on 16 vCPUs (AMD EPYC).", "Together these used 2.7 vCPU-hours."]}}